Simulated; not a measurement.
{"formula": "CaPaMo2O8", "space_group": "I-4", "property": "band gap", "method": {"name": "HSE06, without phonons or spin–orbit coupling", "program": "dft", "known_error": "In our one test on a magnet of a 4d or 5d metal HSE06's gap was about 2 eV wider than the measured one, and in 44 magnetic insulators of 3d metals it missed by 0.7 eV on average."}, "notes": ["The least direct gap is taken within one spin.", "Spin–orbit coupling, which is left out, may narrow this gap, as it does those of UO₃'s forms by 0.4 to 1.0 eV (Wei et al., 2025).", "Without it, HSE06's gaps for four of those are 0.3 to 1.3 eV wider than the measured ones.", "HSE06's band edges were sought on its k-mesh, at points where the ground state's bands lie at or near their edges, and where its own levels pointed to a narrower gap. So a place that symmetry doesn't fix is usually taken from those bands, and is only rough.", "An atomic sphere holds only a third to three quarters of a 4d or 5d ion's spin.", "Coordinates of k are in the reciprocal axes of the conventional cell.", "The remaining notes are on the crystal's structure and ground state.", "Few compounds of Pa have been made, so a missing competing phase is likelier than usual.", "The gap in r²SCAN+U may be too narrow, but a U on Mo or W can also open a gap in a crystal that is really a metal.", "r²SCAN+U can choose the wrong magnetic order, or give one to a crystal that really has none."], "caution": "Some of these results are doubtful; see the notes after them.", "values": {"band_gap_eV": 1.39, "gap_type": "indirect", "valence_top_at": "Γ", "conduction_bottom_at": "near k = (0.33, 0.27, 1)", "least_direct_gap_eV": 1.54, "least_direct_gap_at": "near k = (0.16, 0.6, 0)", "band_gap_with_spin_orbit_eV": null, "sizes_of_the_largest_moments_within_atomic_spheres_μB": {"Mo": 1.0, "Pa": 0.11}}, "structure": {"cell": {"a": 5.202, "c": 10.913}, "sites": [["Ca", "2a", 0, 0, 0], ["Pa", "2c", 0, 0.5, 0.25], ["Mo", "2b", 0, 0, 0.5], ["Mo", "2d", 0, 0.5, 0.75], ["O", "8g", 0.1857, 0.2401, 0.4098], ["O", "8g", 0.2008, 0.7584, 0.8364]], "relaxed_in": "r²SCAN+U (U = 2.7 eV on Mo)", "starting_structure": "a calculated one from the Alexandria database"}, "ground_state": {"method": "r²SCAN+U", "program": "dft", "energy_above_hull_meV_per_atom": 134, "band_gap_eV": 0.95, "band_gap_with_spin_orbit_eV": 0.93, "magnetic_order": "ferromagnetic"}, "notes_on_the_results": {"notes": ["Both edges belong to the majority spin.", "HSE06 can hold up moments and open a false gap in a compound of a 4d or 5d metal that is really a metal, as many ruthenates and molybdates are.", "HSE06 with spin–orbit coupling isn't set up here for magnets. The change that the coupling makes in r²SCAN+U would leave a gap of 1.38 eV, but what it does to this partly filled shell there needn't hold in HSE06."]}, "run_times": {"this_property": ["HSE06 single point with band energies, 2 runs (12 atoms, 4×4×4 k-mesh, bands at 3 k-points, spin-polarised): 85 to 88 s each on 16 vCPUs (Intel Xeon).", "PBEsol+U single point, 2 runs (12 atoms, 16 k-points, spin-polarised): 7 to 10 s each on 4 vCPUs (Intel Xeon).", "PBEsol+U search for the lowest filling of the orbitals (12 atoms, 16 k-points, spin-polarised, light settings): 68 s on 4 vCPUs (Intel Xeon).", "Together these used 52 vCPU-minutes."]}}